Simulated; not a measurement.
{"formula": "K4Nb2S11", "space_group": "Pca2_1", "property": "relaxed structure and ground state", "method": {"name": "r²SCAN-L", "program": "VASP 6.6.1", "in_general": "The crystal is relaxed with density functional theory in VASP, a plane-wave PAW code, using r²SCAN-L, a meta-GGA functional that takes the density's Laplacian in place of the orbitals' kinetic energy, with spin. DFT starts from a learned potential's guess (PET-MAD or PET-OMat) where that lies near the starting structure, and from the starting structure too where the guess goes far. A few collinear magnetic orders are tried wherever a moment survives, and the relaxation keeps the starting symmetry unless such an order lowers it. All this is at 0 K, for perfectly ordered crystals, without zero-point energy, spin–orbit coupling, a Hubbard U or long-range dispersion forces. VASP gives the energies, forces and stresses, and our own optimiser moves the atoms and the cell, with the stress corrected for the finite cutoff. With moments it converges badly in VASP at these settings. In our tests on 16 small magnets a tenth of its runs failed, and only four crystals had a result after four or more hours on 16 CPUs. Four elements that it doesn't take here converged in it to energies that seem too low by over 0.1 eV per atom, and a compound could do the same.", "caveats": ["In our tests this functional took one or more elements, which it isn't run on, to energies that seem too low by over 0.1 eV per atom. A compound could do the same."]}, "structure": {"cell": {"a": 13.219, "b": 7.456, "c": 18.021}, "sites": [["K", "4a", 0.037, 0.2149, 0], ["K", "4a", 0.0874, 0.1833, 0.2957], ["K", "4a", 0.2123, 0.7977, 0.1495], ["K", "4a", 0.2268, 0.6556, 0.8974], ["Nb", "4a", 0.0616, 0.2585, 0.7443], ["Nb", "4a", 0.1197, 0.2012, 0.5565], ["S", "4a", 0.0189, 0.4713, 0.6424], ["S", "4a", 0.0197, 0.0255, 0.6493], ["S", "4a", 0.0471, 0.7618, 1.0002], ["S", "4a", 0.0634, 0.3972, 0.4502], ["S", "4a", 0.0844, 0.7473, 0.3071], ["S", "4a", 0.1003, 0.5799, 0.7302], ["S", "4a", 0.1609, 0.0126, 0.7996], ["S", "4a", 0.1809, 0.2574, 0.8525], ["S", "4a", 0.1876, 0.9699, 0.4949], ["S", "4a", 0.2367, 0.4081, 0.0728], ["S", "4a", 0.2441, 0.2299, 0.6604]], "relaxed_in": "r²SCAN-L", "starting_structure": "a measured one from the Crystallography Open Database", "before_relaxation": {"space_group": "Pca2_1", "cell": {"a": 13.107, "b": 7.471, "c": 17.966}, "sites": [["K", "4a", 0.0452, 0.2098, 0], ["K", "4a", 0.0868, 0.179, 0.2975], ["K", "4a", 0.2196, 0.805, 0.1467], ["K", "4a", 0.2297, 0.6535, 0.8939], ["Nb", "4a", 0.0589, 0.259, 0.7413], ["Nb", "4a", 0.1165, 0.2082, 0.5527], ["S", "4a", 0.0139, 0.4718, 0.6401], ["S", "4a", 0.019, 0.0261, 0.6455], ["S", "4a", 0.0513, 0.7569, 0.9962], ["S", "4a", 0.0571, 0.4064, 0.4484], ["S", "4a", 0.084, 0.744, 0.3036], ["S", "4a", 0.0963, 0.5806, 0.7279], ["S", "4a", 0.1587, 0.0143, 0.7973], ["S", "4a", 0.179, 0.2597, 0.8488], ["S", "4a", 0.1853, 0.9848, 0.4884], ["S", "4a", 0.2408, 0.4174, 0.0695], ["S", "4a", 0.2427, 0.2385, 0.656]]}}, "values": {"volume_Å3_per_atom": 26.12, "density_g_per_cm3": 2.6, "formation_energy_eV_per_atom": -1.055, "band_gap_eV": 1.52, "least_direct_gap_eV": 1.52, "magnetic_order": "none"}, "measured": ["Measured at 293 K: a = 13.107 Å, b = 7.471 Å and c = 17.966 Å (European Journal of Solid State and Inorganic Chemistry 33, 527, 1996; COD 4030817). The relaxed volume is 1.0% larger. In the measured cell, the relaxed fractional coordinates put every atom within 0.14 Å of its measured place."], "notes_on_the_results": {"notes": ["Relaxed K₄Nb₂S₁₁: space group Pca2_1, 68 atoms in the primitive cell, 26.12 Å³ per atom, 2.60 g/cm³", "Neighbours: K1 has 8 S at 3.27 to 3.84 Å [3 more S at 4.07 to 4.09 Å]. K2 has 8 S at 3.23 to 3.59 Å [3 more S at 4.03 to 4.14 Å]. K3 has 10 S at 3.23 to 3.93 Å [2 more S at 4.28 to 4.31 Å]. K4 has 8 S at 3.06 to 3.66 Å [1 more S at 3.97 Å]. Nb1 and Nb2 have 7 S (6 at 2.24 to 2.52 and 1 at 2.85 to 2.87 Å) [distorted NbS₇ pentagonal bipyramid]. S1 and S11 have 1 S at 2.08 Å, 2 Nb (1 at 2.49 to 2.50 and 1 at 2.85 to 2.87 Å) and 2 K at 3.28 to 3.66 Å. S2 has 2 Nb at 2.50 Å (89° apart) and 4 K (3 at 3.32 to 3.37 and 1 at 3.93 Å). S3, S4, S6, S8 and S10 have 1 S at 2.08 to 2.09 Å, 1 Nb at 2.44 to 2.52 Å (S–S–Nb 63 to 67°) and 3 K at 3.11 to 3.66 Å. S5 has 1 Nb at 2.24 Å and 4 K (3 at 3.06 to 3.33 and 1 at 3.84 Å). S7 has 1 S at 2.08 Å, 1 Nb at 2.47 Å (S–S–Nb 66°) and 4 K (1 at 3.31, 2 at 3.56 and 1 at 3.59 Å). S9 has 1 Nb at 2.24 Å and 3 K (1 at 3.14, 1 at 3.27 and 1 at 3.34 Å). The shortest Nb–Nb distance is 3.50 Å and K–Nb 3.87 Å.", "Formation energy: −1.055 eV per atom, from bcc K (space group Im-3m), bcc Nb (space group Im-3m) and orthorhombic S₈ (space group Fddd).", "Magnetism: no moments survive from a start with parallel spins.", "Band gap (r²SCAN-L): 1.52 eV, direct, at the zone-boundary point k = (0, 0.5, 0). The conduction bands are as low at a point near k = (0.33, 0.5, 0), to within 0.01 eV. Here k is in the reciprocal axes of the conventional cell."]}, "run_times": {"this_calculation": ["The learned potential PET-MAD, first guess at the structure, which DFT may not use (68 atoms): 13 s on 4 vCPUs (Intel Xeon).", "VASP, r²SCAN-L single point, 2 runs (68 atoms): 47 min (4 k-points, spin-polarised, light settings) and 56 min (16 k-points) on 16 vCPUs.", "The learned potential PET-OMat, finite-difference Hessian to precondition DFT's relaxation (68 atoms): 17 s on 4 vCPUs (Intel Xeon).", "VASP, r²SCAN-L relaxation (68 atoms, 4 k-points, 3 steps): 68 min on 32 vCPUs (AMD EPYC).", "VASP, r²SCAN-L single point with band energies (68 atoms, 6 k-points, bands at 58 k-points): 1.7 h on 16 vCPUs (AMD EPYC).", "Together these used 91 vCPU-hours."]}}